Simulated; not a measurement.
{"formula": "Li2GeO3", "space_group": "Cmc2_1", "property": "point defect", "of": {"defect": "interstitial Li"}, "method": {"name": "DD-RSH-CAM supercell at one k-point, with the atoms held where r²SCAN left them after a search in PBEsol, and corrected for its size", "program": "VASP 6.6.1, with our DFT code for the band gap and the permittivities, and pydefect 0.10.1 for the correction"}, "notes": ["Charges from +1 to −1 were calculated, in a supercell of 72 atoms whose images lie 9.6 Å apart. There, at one mean-value k-point, away from Γ, VASP relaxed seven defect structures with PBEsol, and then, with r²SCAN, the best at each charge that the defect held. A relaxation stops, often at its first step in the second functional, once it is predicted to gain under 4 meV more in the first or 8 meV in the second, and that gain is counted. One that runs out of steps may have up to 50 meV left. The size correction (after Kumagai and Oba) uses a static permittivity of 5.8 to 7.5 by axis.", "Only its likeliest places were calculated, so a lower one may have been missed. Only the nearest neighbours are listed, so longer bonds may be left out.", "In our tests on nine oxides of Zn, Cd or main-group metals, DD-RSH-CAM's gap was always wider than the measured one, by 0.7 eV on average. So this gap may be too wide, and levels may lie nearer one edge or both than is given.", "The remaining notes are on the crystal's structure and ground state.", "The gap in r²SCAN is typically 20 to 30% too narrow, by our tests."], "caution": "Some of these results are doubtful; see the notes after them.", "values": {"host_band_gap_eV": 8.1, "stable_charges": [1, 0], "further_charges_may_be_stable": true, "transition_levels": [{"charges": "+1/0", "above_valence_band_eV": null, "below_conduction_band_eV": null}]}, "structure": {"cell": {"a": 9.583, "b": 5.449, "c": 4.852}, "sites": [["Li", "8b", 0.1755, 0.158, 0], ["Ge", "4a", 0, 0.3209, 0.4912], ["O", "4a", 0, 0.3655, 0.8621], ["O", "8b", 0.1532, 0.1813, 0.3974]], "relaxed_in": "r²SCAN", "starting_structure": "a measured one from the Crystallography Open Database"}, "ground_state": {"method": "r²SCAN", "program": "our DFT code", "energy_above_hull_meV_per_atom": 5, "magnetic_order": "none"}, "notes_on_the_results": {"notes": ["VASP then ran DD-RSH-CAM on two of the defect's structures and on the perfect cell, with the atoms held. Those are the states that were stable in r²SCAN or might become so, and the hybrid hasn't tested any other charge. The valence-band top is the perfect cell's highest level, moved by r²SCAN's step from its k-point to the true top, and the gap of 8.1 eV is DD-RSH-CAM's by our DFT code. DD-RSH-CAM's share of exact exchange falls from 100% at short range to 35% at long range, which is the inverse of the crystal's electronic permittivity, and is half way between at 0.3 Å.", "As the Fermi level rises through the gap, the defect's charge goes from +1 to 0. (+1/0) isn't settled: at a charge of 0, the study in r²SCAN, with self-interaction taken out, traps its electron, and the hybrid binds it less than that study does, and by under 0.6 eV if at all, on a structure from that study. It isn't known whether the defect can turn negative.", "Counting from the valence-band top, the study from r²SCAN's energies, in HSE06's gap of 5.7 eV, has (+1/0) at 4.78 eV. That puts (+1/0) 0.89 eV below HSE06's conduction-band bottom. That study's energy at a charge of 0 isn't plain r²SCAN's, whose self-interaction tends to spread a carrier. The trapped electron's energy is taken from its orbital, as calculated in the same structure without that carrier. Not all of that study's levels are settled.", "At a charge of +1, it has 4 O at 1.82 to 2.21 Å and 1 Li at 2.17 Å, and one Li atom has moved 0.8 Å away from it.", "With self-interaction taken out, the study in r²SCAN traps an electron 0.89 eV from the conduction-band bottom, at a charge of 0. Methods can differ by half an eV or more on such a carrier, even on one structure.", "These further numbers aren't settled. A state at a charge of 0 isn't counted, since a carrier is bound less than in r²SCAN with its self-interaction taken out. If it is counted, then by DD-RSH-CAM's own states, at +1 and 0, (+1/0) lies 0.49 eV below the conduction-band bottom.", "No starting structure put a second electron into the first one's distortion, so a state with two may lie lower than any here, which would deepen its level or add one.", "The remaining notes are on the crystal's structure and ground state.", "The crystal lies 5 meV per atom above another structure of this formula, one built by analogy with a form of Li₂SnO₃, in space group C2/c."], "on_the_method": {"known_error": "This sort of defect wasn't checked systematically, but donors' levels deeper than 0.1 eV were 0.4 eV from measured ones on average, and anion vacancies' 0.2 eV."}}, "run_times": {"this_property": ["Our DFT code, r²SCAN DFPT permittivity and Born charges with their ground state (12 atoms, 96 k-points, further k-points of its own for the field's response): 11 s on 4 vCPUs (Intel Xeon 6975P-C).", "Our DFT code, RPA@r²SCAN dielectric matrix at one q-point with its ground state (12 atoms, 6 k-points, 1,137 empty bands, 150 eV screening cutoff): 38 s on 16 vCPUs (AMD EPYC).", "Our DFT code, DD-RSH-CAM single point (12 atoms, 48 k-points): 34 s on 16 vCPUs (Intel Xeon Platinum 8175M).", "Our DFT code, DD-RSH-CAM's screened stand-in single point with band energies (12 atoms, 48 k-points, bands at 3 k-points): 46 s on 16 vCPUs (AMD EPYC).", "Our DFT code, r²SCAN single point (12 atoms, 96 k-points): 5 s on 4 vCPUs (Intel Xeon 6975P-C).", "Our DFT code, HSE06 single point with band energies (12 atoms, 48 k-points, bands at 3 k-points): 31 s on 16 vCPUs (AMD EPYC).", "Our DFT code, r²SCAN single point with band energies (12 atoms, 162 k-points, bands at 4 k-points): 13 s on 4 vCPUs (AMD EPYC).", "Our DFT code, r²SCAN DFPT Γ-point phonons, permittivity and Born charges with their ground state (12 atoms, 96 k-points, further k-points of its own for the field's response): 35 s on 4 vCPUs (AMD EPYC 9R45).", "pydefect, finite-size charge corrections, 14 runs: 2 to 3 s each on 4 vCPUs, summing to 34 s.", "Its runs, timed or not, include those on the perfect crystal, and the semilocal search for the defect's structures."]}}